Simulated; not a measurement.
{"formula": "C7H10FO7PS", "space_group": "P-1", "property": "effective masses", "method": {"name": "r²SCAN+rVV10 without spin–orbit coupling or phonons, as the bare bands' conductivity masses, averaged over each edge's carriers at 300 K", "program": "The DFT code and BoltzTraP2 26.3.1"}, "notes": ["A carrier's mass is the harmonic mean over directions.", "The distance to the next band is the least at one k-point, among the states within 0.1 eV of the edge.", "A density-of-states mass gives the effective density of states at 300 K, and can lie under the conductivity mass where a band isn't parabolic.", "Values are capped at 50 mₑ. A heavier mass is only rough, and the interpolation's noise can make it far too light.", "Coordinates of k are in the reciprocal axes of the conventional cell.", "The remaining notes are on the crystal's structure and ground state.", "In a crystal of molecules, the gap in r²SCAN+rVV10 was typically 35 to 45% narrower than by G₀W₀ in our tests."], "values": {"electron_mass_mₑ": 20, "electron_masses_by_direction_mₑ": {"along c": 13, "at 19° from a": 16, "at 11° from the normal to the ac plane": "over 50"}, "electron_density_of_states_mass_mₑ": 13, "effective_density_of_conduction_states_at_300_K_per_cm3": 1.2e+21, "conduction_bottom_at": "zone-boundary point k = (0.5, 0, 0)", "distance_to_the_next_conduction_band_eV": 0.01, "hole_mass_mₑ": 22, "hole_masses_by_direction_mₑ": {"at 3° from c": 9.9, "at 20° from b": 42, "at 18° from the normal to the bc plane": "over 50"}, "hole_density_of_states_mass_mₑ": 14, "effective_density_of_valence_states_at_300_K_per_cm3": 1.3e+21, "valence_top_at": "near k = (−0.28, 0.04, 0.04)", "distance_to_the_next_valence_band_eV": 0.04}, "structure": {"cell": {"a": 7.805, "b": 8.429, "c": 8.848, "alpha": 96.19, "beta": 105.75, "gamma": 110.44}, "sites": [["C", "2i", 0.0021, 0.3665, 0.1571], ["C", "2i", 0.0564, 0.5332, 0.2503], ["C", "2i", 0.081, 0.3988, 0.7437], ["C", "2i", 0.1437, 0.2845, 0.1493], ["C", "2i", 0.1944, 0.7305, 0.9256], ["C", "2i", 0.2761, 0.496, 0.8265], ["C", "2i", 0.3282, 0.6613, 0.9132], ["H", "2i", 0.0368, 0.27, 0.673], ["H", "2i", 0.1086, 0.212, 0.027], ["H", "2i", 0.2173, 1.0057, 0.7394], ["H", "2i", 0.2442, 0.8604, 0.9979], ["H", "2i", 0.261, 0.3576, 0.479], ["H", "2i", 0.2931, 0.379, 0.1864], ["H", "2i", 0.2967, 0.9727, 0.3249], ["H", "2i", 0.3255, 0.9288, 0.617], ["H", "2i", 0.3845, 0.4453, 0.8205], ["H", "2i", 0.4358, 0.1274, 0.7224], ["P", "2i", 0.1308, 0.1317, 0.2763], ["O", "2i", 0.065, 0.0149, 0.7732], ["O", "2i", 0.1813, 0.2304, 0.4532], ["O", "2i", 0.2892, 0.0635, 0.2628], ["O", "2i", 0.3035, 0.8314, 0.4374], ["O", "2i", 0.3491, 0.5721, 0.5004], ["O", "2i", 0.3502, 0.006, 0.7203], ["O", "2i", 0.421, 0.6794, 0.2699], ["S", "2i", 0.2993, 0.6598, 0.3727], ["F", "2i", 0.4826, 0.2403, 0.0111]], "relaxed_in": "r²SCAN+rVV10", "starting_structure": "a measured one from the Crystallography Open Database"}, "ground_state": {"method": "r²SCAN+rVV10", "program": "dft", "energy_above_hull_meV_per_atom": 188, "magnetic_order": "none"}, "notes_on_the_results": {"notes": ["Electrons, whose edge lies at the zone-boundary point k = (0.5, 0, 0): 13.4 mₑ along c, 16.2 at 19° from a and 64 at 11° from the normal to the ac plane, with a harmonic mean of 19.7. Their density-of-states mass, with all bands and valleys, is 13.2 mₑ. At the edge's own wavevector, the next band lies 0.18 eV higher. Among the states within 0.1 eV of the edge, that vertical distance falls to about 0.01 eV.", "The valence band comes within 0.02 eV of its top at the zone-boundary point k = (0.5, 0, 0) too.", "Holes, whose edge lies at a point near k = (−0.28, 0.04, 0.04): 9.90 mₑ at 3° from c, 42.1 at 20° from b and 110 at 18° from the normal to the bc plane, with a harmonic mean of 22.4. Their band comes within 0.02 eV of that edge at the zone-boundary point k = (0.5, 0, 0), where the gap counts as direct. Their density-of-states mass, with all bands and valleys, is 13.7 mₑ. At the edge's own wavevector, the next band lies 0.16 eV lower. Among the states within 0.1 eV of the edge, that vertical distance falls to about 0.04 eV.", "The remaining notes are on the crystal's structure and ground state.", "Its volume ends 7% smaller than in the measured structure from which it began. The calculation leaves out thermal and zero-point expansion."], "on_the_method": {"known_error": "We have no test on crystals of molecules or on bands as narrow as its electrons' and holes', whose masses depend strongly on the functional, and whose real carriers often hop as small polarons."}}, "run_times": {"this_property": ["r²SCAN+rVV10 single point with band energies, 5 runs (54 atoms, 3×3×3 k-mesh): from 6 s (bands at 1 k-point) to 71 s (bands at 320 k-points) on 16 vCPUs, summing to 2.7 min.", "BoltzTraP2, band interpolation and Boltzmann transport (54 atoms, 8 bands, 225 irreducible k-points): 4 s on 4 vCPUs (AMD EPYC).", "Together these used 43 vCPU-minutes."]}}